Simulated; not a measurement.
{"formula": "Zr2Nb4Ge3C3", "space_group": "C2/c", "property": "electric field gradients and quadrupole couplings", "method": {"name": "r²SCAN", "program": "dft", "known_error": "In our tests on 74 crystals, 83 quadrupole couplings of various elements lay typically 10% from the measured ones, and within 25% four times in five, though small ones can be far off."}, "notes": ["The gradients are for atoms at rest. Vzz is the tensor's principal value of largest size. A coupling is the size of eQVzz/h, for the isotope's tabulated quadrupole moment Q (Stone, IAEA, INDC(NDS)-0833, 2021). A site's number counts its element's sites in the structure's order."], "caution": "Some of these results are doubtful; see the notes after them.", "values": {"sites": {"Zr": {"Vzz_1e21_V_per_m2": -1.3, "asymmetry": 0.84, "isotope": "91Zr", "quadrupole_coupling_size_MHz": 5.53, "highest_NQR_line_MHz": 1.5}, "Nb1": {"Vzz_1e21_V_per_m2": 1.79, "asymmetry": 0.82, "Vzz_axis": "at 48° to its shortest bond (to C)", "isotope": "93Nb", "quadrupole_coupling_size_MHz": 13.8, "highest_NQR_line_MHz": 2.18}, "Nb2": {"Vzz_1e21_V_per_m2": -1.69, "asymmetry": 0.97, "Vzz_axis": "at 64° to its shortest bond (to C)", "isotope": "93Nb", "quadrupole_coupling_size_MHz": 13.0, "highest_NQR_line_MHz": 2.0}, "Ge1": {"Vzz_1e21_V_per_m2": -17.5, "asymmetry": 0.0, "isotope": "73Ge", "quadrupole_coupling_size_MHz": 83.1, "highest_NQR_line_MHz": 13.8}, "Ge2": {"Vzz_1e21_V_per_m2": -17.1, "asymmetry": 0.02, "isotope": "73Ge", "quadrupole_coupling_size_MHz": 80.9, "highest_NQR_line_MHz": 13.5}, "C1": {"Vzz_1e21_V_per_m2": 0.37, "asymmetry": 0.21}, "C2": {"Vzz_1e21_V_per_m2": 0.22, "asymmetry": 0.98}}}, "structure": {"cell": {"a": 9.737, "b": 5.632, "c": 13.525, "beta": 104.02}, "sites": [["Zr", "8f", 0.0478, 0.0817, 0.8987], ["Nb", "8f", 0.1132, 0.414, 0.0885], ["Nb", "8f", 0.2216, 0.4182, 0.4114], ["Ge", "4e", 0, 0.5497, 0.25], ["Ge", "8f", 0.1832, 0.0995, 0.2507], ["C", "4c", 0.25, 0.25, 0], ["C", "8f", 0.0838, 0.2514, 0.4999]], "relaxed_in": "r²SCAN", "starting_structure": "a calculated one from the Open Quantum Materials Database"}, "ground_state": {"method": "r²SCAN", "program": "dft", "energy_above_hull_meV_per_atom": 37, "magnetic_order": "none"}, "notes_on_the_results": {"notes": ["By Löwdin's projections, Nb1's d orbitals hold 4.16 electrons, and dxy + dx²−y² − (dxz + dyz)/2 − dz² is +0.01, with z along the axis of Vzz; Nb2's d orbitals hold 4.16 electrons, and dxy + dx²−y² − (dxz + dyz)/2 − dz² is −0.05, with z along the axis of Vzz. These counts move charge from anions to cations, so they compare only between sites with like neighbours, and to about 0.03 electron. A positive imbalance makes Vzz more positive, but uneven p orbitals, which aren't counted, often outweigh it.", "At Zr, Ge1, Ge2, C1 and C2, a coarser mesh of k-points may change the gradient by up to a quarter, or by 0.04 × 10²¹ V/m² where it is small.", "Where the asymmetry is near 1, Vzz's sign and axis say little."]}, "run_times": {"this_property": ["r²SCAN single point with electric field gradients, 2 runs (24 atoms): 20 s (240 k-points) and 33 s (576 k-points) on 16 vCPUs (AMD EPYC).", "r²SCAN single point (24 atoms, 240 k-points): 56 s on 16 vCPUs (Intel Xeon).", "Together these used 29 vCPU-minutes."]}}